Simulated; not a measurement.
{"formula": "Rb2Pu2O5", "space_group": "P4/mmm", "property": "relaxed structure and formation energy", "method": {"name": "r²SCAN+U (U = 1 eV on Pu)", "program": "dft", "known_error": "On 18 oxides and halides of Np and Pu in our tests, each left out of the fit of its elements' energies, it missed measured formation enthalpies by 0.04 eV per atom on average, but, partly against estimated enthalpies, it put some halides 0.05 to 0.27 too low."}, "notes": ["A learned potential took the relaxation's first steps, and DFT finished it. No distortion of lower symmetry was looked for, except any that an order of spins or orbitals brings, so the crystal may be unstable against one.", "The values with spin–orbit coupling rest on a further run, with no atom moved and the spins started along c. All the others leave it out.", "The hull is built from a list of measured and predicted phases of these elements, in the same method. Most of those were relaxed by a learned potential and then loosely by DFT, which in a few left the potential's cell as it was.", "The energies of the metals with a U, and of O₂, F₂ and Cl₂, each have a shift that is fitted to measured formation enthalpies.", "The density takes Pu's mass number as 244.", "A label such as Rb1 counts that element's sites, in the structure's order.", "The formation energy is relative to bcc Rb, Pu's fitted energy and O₂'s fitted energy.", "Our list of phases has no other structure of this formula, so none was compared.", "The relaxed crystal is itself among the listed phases, one from the Materials Project.", "The moments on plutonium are the spins alone, without the orbital moment, which opposes the spin and is usually as large or larger. The real moments on plutonium, and their order, may be quite different, or they may vanish.", "Plutonium has no stable isotope, so this crystal is radioactive.", "Its gap is called direct or indirect in the zone of the magnetic cell, which is twice as large as the crystal's primitive cell and folds its bands.", "The formation energy isn't corrected for spin–orbit coupling.", "In our tests on NpO₂ and PuO₂, the gap in r²SCAN+U was 0.9 to 1.4 eV too narrow (against the measured gaps in McCleskey et al., J. Appl. Phys. 113, 013515, 2013).", "r²SCAN+U can choose the wrong magnetic order, or give one to a crystal that really has none."], "caution": "Some of these results are doubtful; see the notes after them.", "structure": {"cell": {"a": 4.33, "c": 9.051}, "sites": [["Rb", "1a", 0, 0, 0], ["Rb", "1b", 0, 0, 0.5], ["Pu", "2h", 0.5, 0.5, 0.2373], ["O", "1c", 0.5, 0.5, 0], ["O", "4i", 0, 0.5, 0.2722]], "relaxed_in": "r²SCAN+U (U = 1 eV on Pu)", "before_relaxation": {"source": "a calculated one from the Materials Project", "space_group": "P4/mmm", "cell": {"a": 4.305, "c": 9.02}, "sites": [["Rb", "1a", 0, 0, 0], ["Rb", "1b", 0, 0, 0.5], ["Pu", "2h", 0.5, 0.5, 0.2371], ["O", "1c", 0.5, 0.5, 0], ["O", "4i", 0, 0.5, 0.2701]]}}, "values": {"formation_energy_eV_per_atom": -2.757, "energy_above_hull_meV_per_atom": 122, "band_gap_eV": 1.0, "gap_is_direct": false, "least_direct_gap_eV": 1.3, "density_g_per_cm3": 7.23, "volume_Å3_per_atom": 18.86, "magnetic_order": "antiferromagnetic", "kind_of_order_is_decided_in_this_method": true, "net_moment_μB_per_formula_unit": 0.0, "band_gap_with_spin_orbit_eV": 0.92, "dimensions_of_bonding": 3, "is_polar": false, "nearest_neighbours_Å": {"Pu–O": 2.15, "Rb–O": 2.99}, "neighbours": {"Rb1": "12 O (4 at 3.06 and 8 at 3.28 Å) [RbO₁₂ cuboctahedron]", "Rb2": "8 O at 2.99 Å [distorted RbO₈ cube]", "Pu": "5 O (1 at 2.15 and 4 at 2.19 Å) [PuO₅ square pyramid]", "O1": "2 Pu at 2.15 Å (180° apart) and 4 Rb at 3.06 Å", "O2": "2 Pu at 2.19 Å (163° apart) and 4 Rb (2 at 2.99 and 2 at 3.28 Å)"}, "shortest_distances_of_other_pairs_Å": {"Rb–Pu": 3.74}, "lowest_mixture_of_other_formulas": [{"formula": "Rb2PuO3", "space_group": "C2/m", "share_of_atoms": 0.667, "formation_energy_eV_per_atom": -2.512, "structure_is_by_analogy": true}, {"formula": "PuO2", "space_group": "Fm-3m", "share_of_atoms": 0.333, "formation_energy_eV_per_atom": -3.613, "structure_is_from": "the Materials Project"}], "energy_above_that_mixture_meV_per_atom": 122}, "notes_on_the_results": {"notes": ["Through its 5 O, Pu shares corners with 5 Pu (Pu–O–Pu 163 to 180°). That count leaves out Rb.", "An order of the f orbitals strains the crystal by up to 0.6% and shifts atoms by up to 0.06 Å, which is averaged out in the structure that is given. Before that averaging, Pu has 5 O at 2.15 to 2.20 Å.", "Occupations of the f shells' natural orbitals, out of 1 for each spin, with U = 1 eV on Pu: Pu, majority 0.99, 0.98 × 2, 0.96, 0.21, 0.20, 0.09 and minority 0.14, 0.13, 0.06, 0.05 × 2, 0.04, 0.00. These 5f orbitals are found without spin–orbit coupling, which would mix them, so the real states are combinations of them.", "The electrons with a U may settle in several states, and this is the lowest that a search found in this cell. The orbitals with a U have less symmetry than the starting structure, and the atoms were free to follow."]}, "run_times": {"relaxation_and_ground_state": ["The learned potential PET-OMat, first guess at the structure, which DFT may not use (9 atoms): 8 s on 4 vCPUs (AMD EPYC).", "r²SCAN+U single point, 27 runs (spin-polarised): from 28 s (9 atoms, 64 k-points) to 3.1 min (9 atoms, 256 k-points) on 4 vCPUs (Intel Xeon), summing to 33 min.", "r²SCAN+U search for the lowest filling of the orbitals, 3 runs (spin-polarised, light settings): from 68 s (18 atoms, 12 k-points) to 2.8 min (9 atoms, 18 k-points) on 4 vCPUs (Intel Xeon), summing to 6.2 min.", "r²SCAN+U relaxation, 7 runs (spin-polarised): from 62 s (9 atoms, 216 k-points, 2 steps) to 5.2 min (18 atoms, 140 k-points, 4 steps) on 16 vCPUs (Intel Xeon), summing to 18 min.", "r²SCAN+U single point with band energies, 4 runs (18 atoms, spin-polarised): from 49 s (24 k-points, bands at 15 k-points) to 2.9 min (140 k-points, bands at 53 k-points) on 16 vCPUs (Intel Xeon), summing to 7.7 min.", "r²SCAN+U+SOC single point with band energies (18 atoms, 24 k-points, bands at 15 k-points): 3.7 min on 16 vCPUs (Intel Xeon).", "Together these used 10 vCPU-hours."]}}